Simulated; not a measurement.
{"formula": "Zn2TaN3", "space_group": "Cmc2_1", "property": "self-trapping of a carrier as a small polaron", "of": {"carrier": "electron"}, "method": {"name": "r²SCAN supercell at one k-point, searched from several distortions in PBEsol, with the carrier's self-interaction avoided by taking its energy from an orbital of the distorted, neutral cell and its forces from a run with a twentieth of it, and corrected for the cell's size", "program": "VASP 6.6.1, with our DFT code for the permittivities, and pydefect 0.10.1 for the correction", "known_error": "In 34 cases in oxides and halides, of which only three were free holes, it agreed with measurement on whether a carrier traps itself."}, "notes": ["A starting distortion around a single atom was calculated for Ta and Zn, and for no other element.", "The values leave out spin–orbit coupling.", "The remaining notes are on the crystal's structure and ground state.", "The gap in r²SCAN is typically 20 to 30% too narrow, by our tests."], "values": {"trapping_energy_eV": 0.0}, "structure": {"cell": {"a": 9.798, "b": 5.733, "c": 5.376}, "sites": [["Zn", "8b", 0.1721, 0.1616, 0], ["Ta", "4a", 0, 0.3298, 0.4902], ["N", "4a", 0, 0.3462, 0.8588], ["N", "8b", 0.1596, 0.1699, 0.3776]], "relaxed_in": "r²SCAN", "starting_structure": "a calculated one from the Materials Project"}, "ground_state": {"method": "r²SCAN", "program": "our DFT code", "energy_above_hull_meV_per_atom": 0, "magnetic_order": "none"}, "notes_on_the_results": {"notes": ["The supercell has 72 atoms, and its images lie 9.8 Å apart. In that cell, at one mean-value k-point, away from Γ, VASP relaxed three starting distortions with PBEsol, and then with r²SCAN the lowest that stayed localised and the likeliest that didn't. In r²SCAN, at that k-point, the undistorted cell's lowest empty orbital is 76% on Ta, 13% on N and 12% on Zn, counting only what lies within spheres about the atoms, which would miss much of it if it is s-like. The electron's level is the energy of the lowest empty orbital of the distorted, neutral cell.", "A localised electron is only metastable, and costs 0.11 eV more than a free one at the conduction-band bottom. So the trapping energy is given as 0. Its level lies 0.38 eV below that edge, and the distortion costs 0.49 eV.", "The carrier is shared by two Ta, which close from 3.32 to 3.16 Å and hold 24% of its orbital each.", "These energies already include pydefect's correction for the cell's small size, mostly for the ions' polarisation beyond it. It lowers the electron's energy by 0.15 eV and deepens its level by 0.28 eV, but those parts depend on the supercell, and only the totals belong to the crystal. The correction uses a high-frequency permittivity of 6.2 to 6.5 by axis, and a static permittivity of 11.3 to 12.6 by axis."]}, "run_times": {"this_property": ["Our DFT code, r²SCAN single point (12 atoms, 72 k-points): 10 s on 4 vCPUs (AMD EPYC).", "Our DFT code, r²SCAN DFPT Γ-point phonons, permittivity and Born charges with their ground state (12 atoms, 90 k-points, further k-points of its own for the field's response): 39 s on 16 vCPUs (Intel Xeon).", "pydefect, finite-size charge corrections, 3 runs: 3 to 5 s each on 4 vCPUs (AMD EPYC), summing to 12 s."]}}